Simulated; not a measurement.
{"formula": "Li2IBr·2H2O", "space_group": "Pmm2", "property": "spin–orbit splittings at the band edges", "method": {"name": "r²SCAN with spin–orbit coupling", "program": "dft", "known_error": "In our tests on 11 semiconductors with no atom heavier than tellurium, r²SCAN's split-off energies were typically 5% under the measured ones (in Carrier and Wei, arXiv:cond-mat/0403409), while its gaps are usually too narrow, and its spin splittings have had only one test against measurement (Sakano et al., arXiv:1205.3005)."}, "notes": ["The bands, and so the gap, were made self-consistent with spin–orbit coupling, with no atom moved.", "The remaining notes are on the crystal's structure and ground state.", "The gap in r²SCAN+rVV10 is typically 20 to 30% too narrow, by our tests.", "With spin–orbit coupling a gap in r²SCAN+rVV10 is usually too narrow, so it needn't be nearer the real one than the gap without."], "caution": "Some of these results are doubtful; see the notes after them.", "values": {"r²SCAN_gap_without_the_coupling_eV": 4.52, "r²SCAN_gap_with_the_coupling_eV": 4.32, "valence_top_at": "Γ", "conduction_bottom_at": "Γ", "valence_spin_splitting_meV": 0, "valence_spin_splitting_coefficient_α_eV_Å": "under 0.05", "conduction_spin_splitting_meV": 0, "conduction_spin_splitting_coefficient_α_eV_Å": "under 0.05"}, "structure": {"cell": {"a": 4.172, "b": 6.121, "c": 5.425}, "sites": [["Li", "2g", 0, 0.2585, 0], ["O", "1a", 0, 0, 0.2309], ["O", "1b", 0, 0.5, 0.7418], ["H", "2e", 0.1828, 0, 0.3443], ["H", "2f", 0.1831, 0.5, 0.6299], ["I", "1c", 0.5, 0, 0.735], ["Br", "1d", 0.5, 0.5, 0.2342]], "relaxed_in": "r²SCAN+rVV10", "starting_structure": "a calculated one from the Open Quantum Materials Database"}, "ground_state": {"method": "r²SCAN+rVV10", "program": "dft", "energy_above_hull_meV_per_atom": 9, "magnetic_order": "none"}, "notes_on_the_results": {"notes": ["Without the coupling, the valence edge at Γ has three levels within 346 meV. With it, the second pair of levels there lies 205 meV lower than the first, and the third 847 meV lower. The closest fit to one threefold level has a split-off energy of 704 meV. That doesn't count as a value, since levels so far apart may be unrelated, and fit by chance.", "Without the coupling, the conduction edge isn't a threefold level that lies clear of the other bands, so it gets no split-off energy.", "Spins at the valence edge: the band's two branches lie within 1 meV of each other. Near Γ they have no splitting that is linear in k, or one with a coefficient under 0.05 eV Å. The fit gives about 0.016, which is too small to be resolved here.", "Spins at the conduction edge: the band's two branches lie within 1 meV of each other. Near Γ they have no splitting that is linear in k, or one with a coefficient under 0.05 eV Å. The fit gives about 0.025, which is too small to be resolved here."]}, "run_times": {"this_property": ["r²SCAN single point, 2 runs (10 atoms): 7 s (72 k-points) and 21 s (280 k-points) on 4 vCPUs (Intel Xeon).", "r²SCAN single point with band energies, 2 runs (10 atoms, 72 k-points): 9 s (bands at 11 k-points) and 13 s (bands at 111 k-points) on 4 vCPUs (Intel Xeon).", "r²SCAN+SOC single point with band energies (10 atoms, 72 k-points, with a search for the band edges over many further k-points): 6 s on 16 vCPUs (AMD EPYC).", "Together these used 4.9 vCPU-minutes."]}}